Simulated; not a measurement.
{"formula": "MgSnTe2", "space_group": "P3m1", "property": "phonon spectrum", "method": {"name": "harmonic phonons by finite displacements in r²SCAN+rVV10", "program": "The DFT code for the forces and phonopy 4.13 for the interpolation, with our own scripts for the force constants and sums", "known_error": "In our tests of r²SCAN on insulators without moments, the highest optical frequency at Γ, without any longitudinal shift, was typically 1.3% from the measured one (91 crystals) and the entropy at 298 K 1.2% (62), with nine in ten within about 6 and 4%, but one soft polar mode was 30% too low."}, "notes": ["The force constants are from frozen waves at 8 distinct wavevectors, on a superlattice that is at least 15 Å across.", "The LO–TO splitting is from Born charges and ε∞ found by perturbation theory with r²SCAN.", "The optical frequencies at Γ are without the shift of the longitudinal modes.", "The sums over the modes are given whether or not the crystal survives to each temperature, and leave out anharmonicity and thermal expansion.", "An instability between the calculated wavevectors could be missed, as could a weak one to a uniform strain.", "The Debye temperature is that of a Debye spectrum with the same mean frequency, and can lie far from the usual one, which rests on the sound waves.", "The dispersion's lines are in the reciprocal axes of the conventional cell, and run from Γ up to the wave that doubles the primitive cell. A point with * is interpolated, which is least sure for the lowest branches, and can make a real mode imaginary. At ζ = 0 the longitudinal modes have their shift for that direction.", "The values leave out spin–orbit coupling.", "The remaining notes are on the crystal's structure and ground state.", "The gap in r²SCAN+rVV10 is typically 20 to 30% too narrow, by our tests.", "With spin–orbit coupling a gap in r²SCAN+rVV10 is usually too narrow, so it needn't be nearer the real one than the gap without."], "structure": {"cell": {"a": 4.5, "c": 7.692}, "sites": [["Mg", "1a", 0, 0, 0], ["Sn", "1b", "1/3", "2/3", 0.4368], ["Te", "1a", 0, 0, 0.6367], ["Te", "1c", "2/3", "1/3", 0.1336]], "relaxed_in": "r²SCAN+rVV10", "starting_structure": "a calculated one from the Alexandria database"}, "values": {"has_imaginary_modes": false, "highest_frequency_cm-1": 281, "optical_frequencies_at_gamma_cm-1": [43, 43, 87, 110, 110, 150, 232, 232, 247], "highest_longitudinal_frequency_at_gamma_cm-1": 281, "frequencies_at_zone_boundary_cm-1": {"A": [17, 17, 47, 47, 62, 71, 111, 111, 152, 230, 230, 281], "L": [40, 40, 53, 56, 74, 103, 105, 115, 138, 228, 241, 254], "M": [40, 52, 56, 59, 70, 99, 105, 116, 139, 226, 236, 256]}, "dispersion_cm-1": {"(ζ, 0, 0)": {"ζ = 0": [0, 0, 0, 43, 49, 87, 110, 133, 150, 232, 247, 251], "ζ = 1/8*": [17, 18, 36, 45, 56, 86, 109, 130, 147, 231, 245, 251], "ζ = 1/4": [31, 34, 52, 55, 67, 88, 107, 120, 142, 228, 241, 252], "ζ = 3/8*": [38, 47, 57, 58, 70, 98, 105, 114, 140, 227, 237, 254], "ζ = 1/2": [40, 52, 56, 59, 70, 99, 105, 116, 139, 226, 236, 256]}, "(ζ, ζ, 0)": {"ζ = 0": [0, 0, 0, 43, 49, 87, 110, 133, 150, 232, 247, 251], "ζ = 1/6*": [31, 42, 56, 61, 68, 90, 108, 119, 139, 230, 242, 247], "ζ = 1/4": [44, 50, 57, 67, 71, 101, 108, 110, 133, 231, 239, 245], "ζ = 1/3*": [48, 53, 54, 69, 76, 104, 106, 108, 131, 231, 238, 243], "ζ = 1/2": [40, 52, 56, 59, 70, 99, 105, 116, 139, 226, 236, 256]}, "(0, 0, ζ)": {"ζ = 0": [0, 0, 0, 43, 43, 95, 110, 110, 153, 232, 232, 281], "ζ = 1/8*": [7, 7, 18, 43, 43, 93, 110, 110, 153, 232, 232, 281], "ζ = 1/4*": [13, 13, 35, 45, 45, 88, 111, 111, 153, 231, 231, 281], "ζ = 3/8*": [16, 16, 46, 46, 51, 79, 111, 111, 152, 230, 230, 281], "ζ = 1/2": [17, 17, 47, 47, 62, 71, 111, 111, 152, 230, 230, 281]}}, "density_of_states": {"bin_width_cm-1": 20, "percent_of_modes": [1, 7, 23, 12, 6, 18, 7, 2, 0, 0, 0, 14, 10, 1, 0]}, "mean_frequency_cm-1": 120, "mean_frequency_by_element_cm-1": {"Mg": 219, "Sn": 83, "Te": 88}, "debye_temperature_of_the_mean_frequency_K": 229, "widest_gap_cm-1": 73, "branch_groups": [{"branches": 9, "range_cm-1": [0, 153], "kinetic_energy_percent": {"Te": 63, "Sn": 33}}, {"branches": 3, "range_cm-1": [226, 281], "kinetic_energy_percent": {"Mg": 88, "Te": 12}}], "zero_point_energy_meV_per_atom": 22.2, "vibrational_free_energy_meV_per_atom": {"50 K": 21, "100 K": 13, "200 K": -16, "298 K": -57, "600 K": -226, "1000 K": -509}, "vibrational_entropy_J_per_K_mol_atoms": {"50 K": 9.1, "100 K": 20.2, "200 K": 35.0, "298 K": 44.4, "600 K": 61.5, "1000 K": 74.1}, "isochoric_heat_capacity_J_per_K_mol_atoms": {"50 K": 12.6, "100 K": 19.1, "200 K": 23.0, "298 K": 24.0, "600 K": 24.7, "1000 K": 24.9}, "isochoric_specific_heat_at_298_K_J_per_g_K": 0.241, "mean_on_site_force_constant_N_per_m": {"Mg": 74, "Sn": 59, "Te": 76}, "rms_displacement_along_one_axis_at_298_K_Å": {"Mg": 0.138, "Sn": 0.142, "Te": 0.13}, "rms_displacement_along_one_axis_at_0_K_Å": {"Mg": 0.064, "Sn": 0.047, "Te": 0.044}, "rms_displacement_by_axis_at_298_K_Å": {"Mg": {"c": 0.139, "perpendicular to c": 0.137}, "Sn": {"c": 0.137, "perpendicular to c": 0.144}, "Te": {"c": 0.131, "perpendicular to c": 0.129}}}, "ground_state": {"method": "r²SCAN+rVV10", "program": "dft", "energy_above_hull_meV_per_atom": 62, "magnetic_order": "none"}, "notes_on_the_results": {"notes": ["The zone's boundary is listed only where a wave doubles the cell. The softest mode there has 53% of its kinetic energy on Te and 44% on Sn, and moves the atoms mostly perpendicular to c. Sn moves furthest."]}, "run_times": {"this_property": ["r²SCAN+rVV10 single point, 29 runs: from 15 s (4 atoms, 192 k-points) to 42 s (8 atoms, 96 k-points) on 4 vCPUs (Intel Xeon), summing to 15 min.", "r²SCAN+rVV10 single point, 28 runs (16 atoms, 48 k-points): 11 to 39 s each on 16 vCPUs, summing to 9.6 min.", "r²SCAN DFPT permittivity and Born charges with their ground state (4 atoms, 144 k-points, 405-point k-mesh for the density and further k-points of its own for the field's response): 68 s on 4 vCPUs (Intel Xeon).", "phonopy, phonon spectrum and thermal properties from given force constants (4 atoms): 1 s on 4 vCPUs (AMD EPYC).", "phonopy, phonon density of states from given force constants (4 atoms): 1 s on 4 vCPUs (AMD EPYC).", "phonopy, phonon dispersion from given force constants (4 atoms): 1 s on 4 vCPUs (AMD EPYC).", "Together these used 3.6 vCPU-hours."]}}